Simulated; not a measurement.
{"subject": "Segregation of Ni in place of Si to the coincidence interface of Pnma NiSi(010) with Ta-terminated WC-type TaN(0001)", "series": ["Guests in place of Si at the coincidence interface of Pnma NiSi(010) with Ta-terminated WC-type TaN(0001), in which the guest changes", "Ni in place of Si at the interfaces of NiSi (MnP type), in which the other material or the faces that meet changes"], "method": "Plane-wave PAW r²SCAN, at a cutoff of 510 eV, with no spin–orbit coupling, zero-point energy or entropy. The periodic cell has 277 sites and one guest for every 1.42 nm² of the interface, 7.6 Å from its images. Its size is fixed, and its second interface, whose atoms are held, is 12.4 Å away across the NiSi. The learned potential PET-MAD proposed forms at the interface from 98 starts. r²SCAN relaxed 7 of those forms, mostly the likeliest to be lowest. The perfect crystal, in a cell of 96 sites, was searched likewise. A guest beside a vacancy wasn't tried, and a large one may lie lower there. Nor was it tried on the sites of the TaN or inside that, where it may lie lower. Relaxations ran to 0.015 eV/Å, looser than the program's default, on 3 k-points with a Gaussian smearing of 0.25 eV. Each energy is a single point on 19 k-points, at a smearing of 0.15 eV, with a search for lower electronic states, extrapolated to no smearing. In those the program solves a few k-points and interpolates to the rest, which isn't its default, and the search's trials take a coarser mesh. The other cells' meshes are about as dense. The other methods are such single points on r²SCAN's lowest structures, scaled to their own volume of NiSi: PBEsol (480 eV, lengths × 0.9978) and RPBE (480 eV, lengths × 1.0162). Neighbours are an element's atoms up to 1.25 times as far as its nearest. A segregation energy is a form's energy less that of the guest's lowest form in the perfect crystal, so a negative one means that the interface binds it. Whether the guest would dissolve or precipitate isn't tested.", "known_errors": "In our tests on 6 cases at interfaces, twice the area moved the lowest segregation energy by 0.04 eV on average (8% of the mean size, and at most 0.11 eV), and the change in the work of separation by 0.07 eV on average (8% of the mean size, and at most 0.18 eV). Harder searches on other potentials found a form over 0.05 eV lower, in the bulk or at the interface, in none of 20 random cases, and on the faces in 4 of 20. None of those tests had a compound wire or SiO2. ", "lab_check": "Too few measurements could be compared to pass or fail our segregation energies at interfaces. Against the only one, a loosely measured enthalpy at Al's interface with Al₂O₃, r²SCAN bound the guest too weakly, by 57% of the measured size.", "clean_interface": {"method": "r²SCAN", "surface_cells_of_wire_and_partner": [5, 19], "angle_between_their_shortest_lattice_vectors_deg": 7.4, "wire_strain_percent": 0, "partner_principal_strains_percent": [3.5, -3.0], "wire_thickness_A": 12.4, "partner_thickness_A": 10.9, "wire_atoms_in_a_full_layer": 20, "wire_atoms_added_at_the_interface": 4, "wires_outer_layers": [{"atoms": 24, "spacing_from_the_partners_first_layer_A": 2.2}], "pairs_across_the_interface": {"Ni-N": {"shortest_A": 3.49}, "Ni-Ta": {"shortest_A": 2.49, "within_3.53_A": {"pairs_per_nm2": 27.4, "mean_A": 2.88}}, "Si-N": {"shortest_A": 3.63}, "Si-Ta": {"shortest_A": 2.53, "within_3.37_A": {"pairs_per_nm2": 25.3, "mean_A": 2.79}}}, "work_of_separation_J_m2": 4.55, "parted_face": "The faces keep the interface's own arrangement or number of atoms, so they aren't both perfect.", "work_of_adhesion_against_a_perfect_face_J_m2": 4.51, "work_of_parting_one_layer_within_the_wire_J_m2": 3.08, "found_by": "learned potentials' searches over translations and the number of the wire's formula units, with the lowest forms relaxed in r²SCAN. The orientation and termination were chosen, and the interface was kept sharp.", "antisites": "The clean interface already has Si near a site of the crystal's Ni (1.1 Å from the plane). Sites here are named by their atoms in the clean cell. So a guest or vacancy in such an atom's place is really on the other sublattice, and its binding includes that antisite's removal, while the other element in its place restores the crystal's order."}, "in_the_perfect_crystal": [{"form": "in place of Si", "r²SCAN": {"site_without_the_guest": {"neighbours": "6 Ni at a mean 2.34 Å and 4 Si at a mean 2.91 Å", "Voronoi_volume_A3": 12.3}, "guest_to_neighbours_A": {"Si": [2.38, 2.38, 2.92], "Ni": [2.41, 2.41, 2.43, 2.46, 2.54, 2.54]}, "guest_Voronoi_volume_A3": 12.7, "largest_move_of_the_host_A": 0.19, "guest_Bader_charge_e": -0.09, "guest_Hirshfeld_moment_muB": 0.0}, "PBEsol": {"guest_Hirshfeld_moment_muB": 0.0}, "RPBE": {"guest_Hirshfeld_moment_muB": 0.0}}], "at_the_interface": [{"form": "in place of Si, 1.1 Å from the plane", "such_places_per_nm2": 0.7, "r²SCAN": {"site_without_the_guest": {"neighbours": "3 Ni at a mean 2.40 Å, 2 Ta at a mean 2.65 Å and 5 Si at a mean 2.68 Å", "Voronoi_volume_A3": 13.5}, "guest_to_neighbours_A": {"Si": [2.43, 2.45, 2.52, 2.62, 2.73], "Ni": [2.49, 2.58, 2.63, 3.07], "Ta": [2.51, 2.56]}, "guest_Voronoi_volume_A3": 12.8, "largest_move_of_the_host_A": 0.26, "guest_Bader_charge_e": -0.43, "guest_Hirshfeld_moment_muB": 0.0, "segregation_energy_eV": -1.8}, "PBEsol": {"guest_Hirshfeld_moment_muB": 0.0}, "RPBE": {"guest_Hirshfeld_moment_muB": 0.0}}, {"form": "in place of Si, 1.1 Å from the plane", "such_places_per_nm2": 0.7, "r²SCAN": {"site_without_the_guest": {"neighbours": "3 Ni at a mean 2.31 Å, 5 Si at a mean 2.67 Å and 3 Ta at a mean 2.80 Å", "Voronoi_volume_A3": 12.5}, "guest_to_neighbours_A": {"Si": [2.29, 2.35, 2.43, 2.62, 2.77], "Ni": [2.36, 2.4, 2.52], "Ta": [2.61, 2.62, 3.0]}, "guest_Voronoi_volume_A3": 11.9, "largest_move_of_the_host_A": 0.26, "guest_Bader_charge_e": -0.56, "guest_Hirshfeld_moment_muB": 0.0, "segregation_energy_eV": -1.75}}, {"form": "in place of Si, 1.2 Å from the plane (the roomiest site)", "such_places_per_nm2": 0.7, "r²SCAN": {"site_without_the_guest": {"neighbours": "4 Ni at a mean 2.46 Å, 4 Si at a mean 2.75 Å and 3 Ta at a mean 2.80 Å", "Voronoi_volume_A3": 13.9}, "guest_to_neighbours_A": {"Si": [2.34, 2.48, 2.53], "Ni": [2.48, 2.55, 2.66, 2.7], "Ta": [2.59, 2.72, 2.82]}, "guest_Voronoi_volume_A3": 13.3, "largest_move_of_the_host_A": 0.31, "guest_Bader_charge_e": -0.41, "guest_Hirshfeld_moment_muB": 0.0, "segregation_energy_eV": -1.62}}, {"form": "in place of Si, 1.0 Å from the plane", "such_places_per_nm2": 0.7, "r²SCAN": {"site_without_the_guest": {"neighbours": "3 Ni at a mean 2.35 Å, 4 Si at a mean 2.66 Å and 3 Ta at a mean 2.79 Å", "Voronoi_volume_A3": 13.3}, "guest_to_neighbours_A": {"Si": [2.29, 2.3, 2.43, 2.73], "Ni": [2.4, 2.41, 2.48], "Ta": [2.52, 2.68, 3.13]}, "guest_Voronoi_volume_A3": 12.2, "largest_move_of_the_host_A": 0.44, "guest_Bader_charge_e": -0.6, "guest_Hirshfeld_moment_muB": 0.0, "segregation_energy_eV": -1.37}}, {"form": "in place of Si, 1.1 Å from the plane", "such_places_per_nm2": 0.7, "r²SCAN": {"site_without_the_guest": {"neighbours": "4 Ni at a mean 2.40 Å, 4 Si at a mean 2.69 Å and 2 Ta at a mean 2.62 Å", "Voronoi_volume_A3": 12.9}, "guest_to_neighbours_A": {"Si": [2.33, 2.43, 2.71, 2.76], "Ni": [2.47, 2.5, 2.53, 2.59], "Ta": [2.5, 2.58]}, "guest_Voronoi_volume_A3": 12.5, "largest_move_of_the_host_A": 0.28, "guest_Bader_charge_e": -0.5, "guest_Hirshfeld_moment_muB": 0.0, "segregation_energy_eV": -1.25}}, {"form": "in place of Si, 1.1 Å from the plane", "such_places_per_nm2": 0.7, "r²SCAN": {"site_without_the_guest": {"neighbours": "5 Ni at a mean 2.44 Å, 3 Si at a mean 2.85 Å and 3 Ta at a mean 2.81 Å", "Voronoi_volume_A3": 13.1}, "guest_to_neighbours_A": {"Si": [2.35, 2.47, 2.57], "Ni": [2.42, 2.42, 2.57, 2.63, 3.01], "Ta": [2.6, 2.68, 2.92]}, "guest_Voronoi_volume_A3": 12.7, "largest_move_of_the_host_A": 0.79, "guest_Bader_charge_e": -0.43, "guest_Hirshfeld_moment_muB": 0.0, "segregation_energy_eV": -1.04}}, {"form": "in place of Si, 1.1 Å from the plane (the tightest site)", "such_places_per_nm2": 0.7, "r²SCAN": {"site_without_the_guest": {"neighbours": "6 Ni at a mean 2.33 Å, 3 Ta at a mean 2.76 Å and 6 Si at a mean 3.35 Å", "Voronoi_volume_A3": 11.7}, "guest_off_that_site_A": 0.38, "guest_to_neighbours_A": {"Ni": [2.25, 2.32, 2.34, 2.38, 2.54, 2.7], "Si": [2.52, 2.52, 3.14], "Ta": [2.6, 2.87, 3.24]}, "guest_Voronoi_volume_A3": 11.8, "largest_move_of_the_host_A": 0.52, "guest_Bader_charge_e": -0.28, "guest_Hirshfeld_moment_muB": 0.0, "segregation_energy_eV": 0.45}}], "lowest_form": {"segregation_energy_eV": {"r²SCAN": -1.8, "PBEsol": -1.77, "RPBE": -1.65}, "agreement": "The methods agree on the sign. In r²SCAN, PBEsol and RPBE the interface binds the guest. They span 0.15 eV, or 8% of the largest."}, "cohesion": {"method": "The cell is parted between its two materials by 13 Å of vacuum, with a dipole correction, and relaxed. The change in the work of separation is the guest's energy on the faces less that in its lowest form at the interface (Rice and Wang's measure), so a positive one strengthens it and a negative one embrittles it. This is ideal brittle parting, with no plasticity, and it matters only as far as the guest gathers there. r²SCAN relaxed 7 of the potential's forms on the faces. The two materials stay joined at the cell's second interface.", "lab_check": "This sort missed its lab check, of the sign of a guest's effect on adhesion. With the guest in the lowest form that counted on either face, r²SCAN (in some cases r²SCAN+rVV10) had the right sign in 12 of 13 cases where it lowers a measured adhesion, and in 6 of 11 where it raises one (3 of 11 before we found values on oxides' faces unsound, and stopped counting them). With the guest kept on the wire's face those were 9 of 13 and 9 of 11. Most of the measurements are loose, and a bare face can be far more reactive than a real one.", "doubts": ["Some of these results are doubtful; see the notes after them."], "with_the_guest_on_the_face_of_the_wire": {"form": "in place of Si, 0.2 Å beneath the outermost plane of the face of NiSi", "r²SCAN": {"site_without_the_guest": {"neighbours": "4 Ni at a mean 2.39 Å and 4 Si at a mean 2.66 Å"}, "guest_off_that_site_A": 0.44, "guest_to_neighbours_A": {"Si": [2.28, 2.31, 2.34, 2.65], "Ni": [2.48, 2.6, 2.61, 2.67]}, "largest_move_of_the_host_A": 0.56, "guest_Bader_charge_e": -0.18, "guest_Hirshfeld_moment_muB": 0.0, "change_in_work_function_eV": 0.08, "segregation_energy_eV": -1.74}, "PBEsol": {"guest_Hirshfeld_moment_muB": 0.0}, "RPBE": {"guest_Hirshfeld_moment_muB": 0.0}, "change_in_work_of_separation_eV_per_guest": {"r²SCAN": 0.06, "PBEsol": 0.1, "RPBE": 0.0}}, "with_the_guest_on_the_face_of_the_other_material": {"form": "1.8 Å beyond the outermost plane of the face of TaN, with one Si site left empty on the other face", "r²SCAN": {"site_without_the_guest": {"neighbours": "4 Ni at a mean 2.39 Å and 4 Si at a mean 2.66 Å"}, "guest_to_neighbours_A": {"Ta": [2.47, 2.48, 2.49], "N": [3.24]}, "largest_move_of_the_host_A": 0.27, "guest_Bader_charge_e": -0.6, "guest_Hirshfeld_moment_muB": 0.53, "change_in_work_function_eV": -0.24}, "PBEsol": {"guest_Hirshfeld_moment_muB": 0.0}, "RPBE": {"guest_Hirshfeld_moment_muB": 0.0}}, "notes_on_the_results": {"doubts": ["In r²SCAN, on the faces, the cell without the guest is magnetic, which may be an artefact.", "The clean NiSi parts more easily within itself, so this isn't where the joint would break, and its own atoms may also gain by staying on the other face."]}}, "structure": {"about": "The lowest form at the interface, relaxed in r²SCAN, in Å, from the guest outwards. The interface is normal to z.", "cell": [[5.11, 5.57, 0.0], [-15.33, 11.14, 0.0], [-0.8, 1.39, 23.283]], "atoms": "Ni 0.00 0.00 0.00; Si 0.65 -2.35 -0.01; Si -2.43 -0.26 -0.14; Ni 1.19 0.19 -2.18; Ta -0.42 -1.30 2.11; Si 2.41 0.70 -0.15; Ta 0.70 1.36 2.05; Ni 0.94 2.36 -0.48; Si -1.31 2.27 -0.03; Ni -1.39 -0.61 -2.15; Si -0.53 1.58 -2.16; Ni -1.62 -2.59 -0.30; Ta -2.24 1.07 2.10; Si 1.84 -2.01 -2.07; Ta 2.65 -0.97 2.00; N 1.02 -0.32 3.50; Si 0.16 -1.11 -3.78; Ni 2.92 -2.79 -0.13; Ni -3.56 1.95 -0.21; Ni 3.56 -0.52 -1.90; N -1.97 -0.61 3.53; N -0.86 2.02 3.55; Ta -3.33 -1.59 2.00; Si -3.09 -2.12 -2.12; Ni -3.87 0.07 -2.04; Si -0.58 -3.83 -2.04; Ta -1.15 3.71 2.14; Ta 1.55 -3.61 2.11; Si -2.35 0.65 -3.76; Si 0.12 4.54 -0.18; Ni 1.05 2.25 -3.83; Ta 3.69 1.68 2.11; N -0.05 -2.95 3.56; Si 2.74 0.73 -3.72; N 2.09 2.31 3.52; Ni 4.80 0.79 0.04; Ni -1.52 -2.66 -3.79; Si -2.87 3.41 -2.02; Ni -1.46 2.88 -3.78; Si 4.75 -1.50 -0.15; Ni -2.50 4.37 0.02; Ni 0.97 -3.34 -3.71; Ta -0.33 -1.30 4.96; Ta 0.75 1.34 4.95; N 2.92 -2.64 3.54; N 4.00 -0.02 3.52; Si 2.09 -5.05 -0.04; N -3.84 1.73 3.53; Ta -2.22 1.04 4.96; Ni 1.13 0.12 -5.46; Ta -5.19 0.78 2.01; Ni 3.51 -2.68 -3.59; Ta 2.64 -1.00 4.95; Ni -1.27 5.19 -1.97; Ta -4.12 3.36 2.06; Ni -1.42 -0.56 -5.50; Si -0.56 1.63 -5.50; Ni -3.96 2.22 -3.69; Ta 4.50 -3.29 2.12; Si -5.37 1.75 -1.89; Si 1.97 -2.07 -5.36; N -4.90 -0.90 3.54; Ta 5.69 -0.69 2.12; Ta -3.29 -1.59 4.95; Si 4.47 -3.88 -1.90; N -2.75 4.35 3.55; Si -4.93 -1.12 -3.70; Ta -1.14 3.68 4.98; Ta 1.56 -3.63 4.98; Ni 6.08 0.01 -1.97; Ta 3.71 1.63 4.97; Si 5.18 -1.19 -3.61; Ni 4.36 -4.78 0.11; N 1.03 -0.32 6.39; Ni 3.66 -0.57 -5.34; Ni -5.76 3.02 -0.05; Si 2.60 -4.88 -3.49; Si -3.09 -2.07 -5.49; N 1.87 -5.30 3.58; N -1.94 -0.62 6.39; Ni -3.96 0.11 -5.43; Si -0.56 -3.94 -5.44; N -0.86 2.02 6.40; Si -4.73 5.11 0.02; Ni 6.20 -3.24 -0.07; N -0.05 -2.96 6.41; Ni -3.79 5.68 -1.93; Ta -3.11 6.02 2.12; Si -3.06 3.49 -5.39; N 2.10 2.31 6.40; Si -7.06 1.08 -0.14; Ta -5.18 0.75 4.95; Ta 3.45 -6.02 2.12; Si 0.22 -1.17 -7.15; Ta -4.10 3.38 4.97; N 5.88 -2.37 3.58; Ni 3.59 -6.14 -1.84; Si -4.83 4.41 -3.52; Ni -1.39 5.01 -5.39; Ta 4.52 -3.34 5.00; N 2.91 -2.65 6.41; Ta 5.59 -0.71 4.99; Si 7.01 -2.09 -1.82; N 3.98 -0.02 6.41; Ni 1.05 2.21 -7.14; Si -2.41 0.69 -7.19; Si 2.76 0.71 -7.09; N -3.82 1.72 6.40; Ni 1.10 -5.49 -5.28; N 4.77 -4.99 3.57; Ni -1.47 -2.67 -7.15; N -6.80 1.41 3.56; Ni 6.11 -3.40 -3.49; N -5.73 4.04 3.55; Ni 1.10 -3.36 -7.04; Si -5.62 1.64 -5.29; Ni -1.55 2.88 -7.19; N 0.22 4.66 6.40; Si 4.52 -3.99 -5.17; Ta -0.33 -1.30 7.83; Ni -6.52 2.91 -3.58; Ta 0.75 1.34 7.85; Ta -7.10 3.00 2.13; Ta -2.21 1.04 7.85; Ni 3.60 -2.72 -6.88; N -2.74 4.37 6.42; Si -7.37 0.73 -3.65; Ni -6.39 4.95 -1.83; Ta 2.63 -1.00 7.85; Ta 7.49 -3.08 2.14; Ta -3.03 6.02 4.99; Ni -4.10 2.24 -7.02; Ni 6.21 -5.48 -1.74; Ta 3.44 -5.99 5.01; N 1.83 -5.30 6.43; Si 5.19 -6.81 -0.05; Ta -6.04 5.70 2.13; Ta -3.29 -1.60 7.84; Ni -3.95 5.70 -5.21; Ta 6.34 -5.61 2.10; Si -4.97 -1.18 -7.09; Ta -1.13 3.68 7.85; Si 5.27 -1.23 -6.92; Ni 3.66 -6.16 -5.08; Ta 1.56 -3.64 7.85; Ta 3.71 1.63 7.87; Si 2.75 -4.92 -6.84; Ni 1.21 0.06 -8.79; N -4.66 6.70 3.59; Ni -7.93 4.22 0.13; Si 7.08 -2.10 -5.12; Si -8.10 3.40 -1.91; Ni -1.38 -0.55 -8.90; N 5.87 -2.37 6.45; Si -0.53 1.60 -8.89; Ni 8.67 -2.67 -0.21; Ta -7.07 3.09 4.99; Si 5.28 -6.75 -3.41; Si 7.94 -4.77 -0.03; Si -5.60 7.15 -1.83; N 1.01 -0.31 9.25; Ni -9.13 2.02 -0.22; Ta -5.16 0.75 7.85; Si 2.32 -2.32 -8.85; N -6.78 1.43 6.43; N 4.79 -5.01 6.45; Ta -4.08 3.39 7.84; N -1.94 -0.62 9.26; Ni 3.78 -0.58 -8.68; Ta 7.47 -3.06 5.02; N -5.71 4.07 6.43; N -0.87 2.02 9.27; Si -4.94 4.45 -6.85; Si -3.08 -2.06 -8.82; Si -0.42 -4.02 -8.73; Ni -4.13 0.09 -8.75; Ta -5.99 5.72 5.00; Ta 4.52 -3.35 7.88; Ni -6.52 5.01 -5.14; Ta 5.59 -0.71 7.89; N -0.07 -2.95 9.26; Ni 8.69 -2.70 -3.44; N 7.72 -4.72 3.59; Ni 6.23 -5.48 -5.11; Ni 6.14 -3.39 -6.78; N 8.83 -2.09 3.59; N 2.11 2.31 9.28; Si 7.83 -4.91 -3.41; Ta 6.39 -5.70 5.01; Si -3.29 3.58 -8.69; Ni -6.63 2.93 -6.88; Ni -9.12 2.19 -3.53; N 2.92 -2.65 9.28; N -8.68 3.79 3.57; N 3.98 -0.02 9.31; N -3.77 1.73 9.26; Ni 1.21 -5.57 -8.45; Ni -1.57 5.09 -8.70; Si -7.49 0.77 -6.93; Si -8.21 3.50 -5.18; Ta -3.01 6.02 7.89; N 0.22 4.65 9.27; N -4.63 6.70 6.45; Si 4.59 -3.99 -8.46; Si -5.66 7.19 -5.13; Ta 3.44 -5.99 7.89; Si 0.40 -1.25 -10.44; Si -5.76 1.71 -8.71; N -2.70 4.37 9.28; Ta -10.02 2.80 2.13; Ni 1.12 2.27 -10.44; Ta -0.35 -1.31 10.68; Ni -1.34 -2.70 -10.34; Si 2.82 0.71 -10.40; Si -2.71 0.68 -10.46; Ta 0.68 1.36 10.74; N 1.83 -5.30 9.30; Ni -1.86 2.85 -10.32; Si 5.23 -6.72 -6.78; Ta -4.91 8.37 5.01; Ta -7.05 3.09 7.88; Ta -2.18 1.00 10.76; Ni 1.23 -3.64 -10.34; Ta 2.58 -0.99 10.71; Ni -4.04 5.83 -8.50; N 8.82 -2.09 6.46; N 7.74 -4.73 6.46; Ni 3.68 -6.18 -8.52; Si -0.16 4.29 -10.37; N 5.86 -2.36 9.34; Ta 7.47 -3.06 7.91; Si 7.09 -2.25 -8.52; Ta -3.29 -1.64 10.71; Ni 8.68 -2.68 -6.76; Ta 1.52 -3.57 10.68; Ta -1.14 3.68 10.73; Ta -5.97 5.72 7.88; Si 7.84 -4.85 -6.77; N -8.67 3.78 6.45; Si 4.73 -1.83 -10.36; Ta 3.71 1.63 10.80; Ni -4.37 2.51 -10.40; N -6.75 1.42 9.30; N -5.67 4.03 9.27; N 4.79 -5.01 9.32; Ta 6.40 -5.71 7.91; Ni -9.21 2.24 -6.82; Ni 6.25 -5.48 -8.39; Ni -6.55 5.06 -8.42; Ni 3.71 -3.99 -10.51; Ta -5.09 0.76 10.72; Ta -4.05 3.41 10.68; Ta 4.47 -3.33 10.76; Ta 5.60 -0.69 10.82; Si 2.30 -6.05 -10.39; Si -8.25 3.51 -8.48; Si -5.06 4.83 -10.18; N -4.60 6.69 9.32; Ni 6.22 -3.63 -10.22; Ta -4.90 8.36 7.91; Ni -6.79 3.14 -10.24; Ta -2.95 6.05 10.83; Ta 3.43 -5.99 10.77; Si -7.64 0.91 -10.34; N 8.84 -2.09 9.33; Si 5.20 -6.43 -10.28; Ta -7.03 3.10 10.77; N -8.66 3.75 9.35; Si 9.56 -3.82 -8.54; Ta 7.40 -3.02 10.82; Ta -6.00 5.67 10.73; Ni 8.58 -2.60 -10.22; N -7.61 6.41 9.35; Ta 6.35 -5.70 10.82; Si 7.62 -5.58 -10.30; Ni -9.35 2.45 -10.18; Ta -4.94 8.29 10.80"}, "run_times": ["relaxations with the learned potential PET-MAD, which propose the guest's sites, 3 runs (96 to 277 atoms): 84 to 1,598 s each on 16 vCPUs (AMD EPYC).", "r²SCAN relaxation, 2 runs (96 atoms): 144 to 903 s each on 8 vCPUs (AMD EPYC, Intel Xeon).", "r²SCAN single point, with a search for lower electronic states, in the DFT code (96 atoms): 654 s on 8 vCPUs (AMD EPYC).", "r²SCAN single point, with a search for lower electronic states, in the DFT code (96 atoms): 276 s on 16 vCPUs (AMD EPYC).", "PBEsol stresses of the perfect crystal, for its lattice, in the DFT code (8 atoms): 54 s on 16 vCPUs (AMD EPYC).", "PBEsol single point, with a search for lower electronic states, in the DFT code, 2 runs (96 atoms): 298 to 303 s each on 8 vCPUs (AMD EPYC).", "RPBE stresses of the perfect crystal, for its lattice, in the DFT code (8 atoms): 49 s on 16 vCPUs (AMD EPYC).", "RPBE single point, with a search for lower electronic states, in the DFT code, 2 runs (96 atoms): 244 to 293 s each on 8 vCPUs (AMD EPYC).", "r²SCAN relaxation (277 atoms): 927 s on 16 vCPUs (AMD EPYC).", "r²SCAN relaxation, in which at least one calculation stopped for want of memory, 7 runs: 661 to 825 s each on 16 vCPUs (AMD EPYC).", "r²SCAN relaxation, 21 runs (277 atoms): 23 to 579 s each on one H200.", "r²SCAN single point, with a search for lower electronic states, in the DFT code, 11 runs (277 atoms): 60 to 670 s each on one H200.", "PBEsol single point, with a search for lower electronic states, in the DFT code, 5 runs (277 atoms): 42 to 80 s each on one H200.", "RPBE single point, with a search for lower electronic states, in the DFT code, 5 runs (277 atoms): 53 to 104 s each on one H200."]}